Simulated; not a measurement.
{"formula": "AuAlS2", "space_group": "Pccm", "property": "orbital make-up of the electronic states", "method": {"name": "r²SCAN+rVV10, with Löwdin's projections of the states", "program": "our DFT code", "known_error": "In our tests on 61 crystals, our DFT code and VASP agreed within 0.05 eV on a centre and 1 point on a share nine times in ten, but another choice of orbitals often changes a share by 10 to 60% of itself, and typically moves a centre by 0.1 eV, or by 0.3 for an early metal's d and 0.7 for a metal's p."}, "notes": ["Our DFT code projects the states on free atoms' orbitals, made orthogonal by Löwdin's method, and our own script averages over energy, so counts and shares are approximate.", "A shell's centre is the mean energy of the middle 80% of its filled states, over all its element's atoms, and its marks are the means around their 10% and 90% points. Its count includes its share of the bonds, so a formally empty shell has one too.", "Energies are from the valence-band top, and states are counted down to −12 eV, or −17 for Al 3p and S 3p. A shell may have gaps between its marks, so its centre is a mean and needn't be a level. Weight in a distant band can pull a mark far out, and the centre too.", "The shares of the highest filled and the lowest empty state are means over any states that are degenerate with them. Those within 0.3 eV can differ, since a flatter band nearby can outweigh that state.", "These states are calculated without spin–orbit coupling, which would split Au 5d.", "The remaining notes are on the crystal's structure and ground state.", "The gap in r²SCAN+rVV10 is typically 20 to 30% too narrow, by our tests.", "With spin–orbit coupling a gap in r²SCAN+rVV10 is usually too narrow, so it needn't be nearer the real one than the gap without."], "caution": "Some of these results are doubtful; see the notes after them.", "values": {"filled_shells": {"Au 5d": {"electrons_per_atom": 9.6, "centre_eV": -3.65, "lower_mark_eV": -5.7, "upper_mark_eV": -2.2}, "Al 3p": {"electrons_per_atom": 1.6, "centre_eV": null, "lower_mark_eV": null, "upper_mark_eV": -2.7}, "S 3p": {"electrons_per_atom": 4.7, "centre_eV": -4.08, "lower_mark_eV": -6.7, "upper_mark_eV": -2.0}}, "shares_within_0.3_eV_of_the_valence_band_top_percent": {"Au 5d": 52, "S 3p": 27, "the rest": 21}, "shares_within_0.3_eV_of_the_conduction_band_bottom_percent": {"Al 3p": 12, "S 3p": 12, "Au 5d": 2, "the rest": 74}, "shares_of_the_highest_filled_state_percent": {"Au 5d": 53, "S 3p": 26, "the rest": 21}, "shares_of_the_lowest_empty_state_percent": {"S 3p": 10, "the rest": 90}}, "structure": {"cell": {"a": 4.531, "b": 6.5, "c": 5.992}, "sites": [["Au", "2a", 0, 0, 0], ["Al", "2g", 0, 0.5, 0.25], ["S", "4q", 0.2613, 0.3074, 0]], "relaxed_in": "r²SCAN+rVV10", "starting_structure": "a calculated one from the Alexandria database"}, "ground_state": {"method": "r²SCAN+rVV10", "program": "our DFT code", "energy_above_hull_meV_per_atom": 65, "magnetic_order": "none"}, "notes_on_the_results": {"notes": ["Part of Al 3p lies far down, among the s bands, which pull its lower mark down to −14.4 eV, and can pull its centre too, which comes out at −7.84 eV, so neither is given as a value.", "The rest of the states lies in shells that aren't named, such as most elements' outer s, or in no orbital, as between the atoms. At the conduction-band bottom it is so large that the named shells are a poor description. Most metals' empty p shells aren't projected on, so their neighbours' counts and shares take in part of that weight.", "The remaining notes are on the crystal's structure and ground state.", "The crystal's relaxation moved far from the starting structure.", "The crystal lies 65 meV per atom above another structure of this formula, one from OQMD in space group R-3m."]}, "run_times": {"this_property": ["Our DFT code, r²SCAN+rVV10 single point with density of states (8 atoms, 120 k-points, 1,080-point k-mesh for the density of states): 13 s on 16 vCPUs (AMD EPYC)."]}}